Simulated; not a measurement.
{"formula": "Zn2TeSe", "space_group": "P-4m2", "property": "Seebeck coefficient against doping and temperature", "of": {"carriers": "electrons"}, "method": {"name": "Boltzmann equation at a constant relaxation time, on r²SCAN's bands with spin–orbit coupling and without rVV10", "program": "The DFT code and BoltzTraP2 26.3.1"}, "notes": ["BoltzTraP2 interpolated the bands from 161 k-points that symmetry leaves distinct, and misses further points near the edges by about 1 meV.", "Each mass is that of one parabolic band with as many electrons and the same conductivity or Seebeck coefficient.", "The values without an axis are for grains of all orientations side by side.", "While one sign of carrier conducts, the coefficient depends on how the relaxation time changes with energy, and not on its length. The second set of values has scattering in proportion to the density of states, which in doped crystals missed measurements by more, nearly always falling short, and sometimes had the wrong sign.", "Doping only moves the Fermi level in the static crystal's bands, which is crude at 10²¹ per cm³. Phonon drag and polarons are left out, and whether the crystal can be so doped or so heated isn't calculated.", "The remaining notes are on the crystal's structure and ground state.", "The gap in r²SCAN+rVV10 is typically 20 to 30% too narrow, by our tests.", "With spin–orbit coupling a gap in r²SCAN+rVV10 is usually too narrow, so it needn't be nearer the real one than the gap without."], "caution": "Some of these results are doubtful; see the notes after them.", "structure": {"cell": {"a": 4.152, "c": 5.847}, "sites": [["Zn", "2g", 0, 0.5, 0.2686], ["Te", "1a", 0, 0, 0], ["Se", "1c", 0.5, 0.5, 0.5]], "relaxed_in": "r²SCAN+rVV10", "starting_structure": "an ordered model of a disordered alloy, made by putting other elements into a structure from the Materials Project or the Crystallography Open Database and relaxing it with the learned potential PET-OMat"}, "values": {"net_doping_per_cm3": [1e+18, 1e+19, 1e+20, 1e+21], "seebeck_coefficient_microvolt_per_K": {"300 K": [-236, -84, -26, null], "600 K": [-327, -150, -59, null], "900 K": [-388, -203, -94, null]}, "seebeck_coefficient_with_scattering_by_density_of_states_microvolt_per_K": {"300 K": [-184, -47, 2, null], "600 K": [-268, -96, 2, null], "900 K": [-320, -136, -7, null]}, "seebeck_coefficient_by_axis_microvolt_per_K": {"a": {"300 K": [-236, -84, -26, null], "600 K": [-327, -150, -59, null], "900 K": [-389, -204, -96, null]}, "c": {"300 K": [-236, -84, -25, null], "600 K": [-327, -150, -57, null], "900 K": [-387, -202, -91, null]}}, "conductivity_over_relaxation_time_1e18_per_ohm_m_s": {"300 K": [0.2, 1.8, 12, null], "600 K": [0.18, 1.7, 12, null], "900 K": [0.16, 1.6, 11, null]}, "conductivity_over_relaxation_time_by_axis_1e18_per_ohm_m_s": {"a": {"300 K": [0.2, 1.8, 12, null], "600 K": [0.18, 1.7, 12, null], "900 K": [0.16, 1.5, 11, null]}, "c": {"300 K": [0.21, 1.9, 12, null], "600 K": [0.19, 1.7, 12, null], "900 K": [0.17, 1.6, 11, null]}}, "undoped_seebeck_coefficient_microvolt_per_K": {"900 K": -440}, "undoped_seebeck_coefficient_with_scattering_by_density_of_states_microvolt_per_K": {"900 K": -723}, "undoped_seebeck_coefficient_by_axis_microvolt_per_K": {"a": {"900 K": -413}, "c": {"900 K": -494}}, "undoped_conductivity_over_relaxation_time_1e18_per_ohm_m_s": {"900 K": 0.0012}, "undoped_conductivity_over_relaxation_time_by_axis_1e18_per_ohm_m_s": {"a": {"900 K": 0.0012}, "c": {"900 K": 0.0012}}, "undoped_carriers_of_each_sign_per_cm3": {"900 K": 5700000000000000.0}, "fermi_level_above_the_conduction_band_bottom_eV": {"300 K": [0.0, 0.12, 0.44, null], "600 K": [-0.06, 0.09, 0.42, null], "900 K": [-0.15, 0.05, 0.4, null]}, "conductivity_mass_in_electron_masses": {"300 K": [0.14, 0.16, 0.24, null], "600 K": [0.15, 0.17, 0.24, null], "900 K": [0.17, 0.18, 0.25, null]}, "seebeck_mass_in_electron_masses": {"300 K": [0.13, 0.14, 0.18, null], "600 K": [0.14, 0.14, 0.21, null], "900 K": [0.15, 0.15, 0.24, null]}, "highest_power_factor_over_relaxation_time_1e10_W_per_m_K2_s": {"300 K": 1.4, "600 K": 5.6, "900 K": 14}, "doping_at_that_power_factor_per_cm3": {"300 K": 4e+18, "600 K": 1e+20, "900 K": 2e+20}, "seebeck_coefficient_at_that_power_factor_microvolt_per_K": {"300 K": -135, "600 K": -60, "900 K": -89}, "with_a_coefficient_of_at_least_100_microvolt_per_K": {"highest_power_factor_over_relaxation_time_1e10_W_per_m_K2_s": {"600 K": 3.8, "900 K": 8.7}, "doping_at_that_power_factor_per_cm3": {"600 K": 1e+19, "900 K": 7e+19}, "seebeck_coefficient_at_that_power_factor_microvolt_per_K": {"600 K": -133, "900 K": -101}}, "gap_of_these_bands_eV": 1.29}, "ground_state": {"method": "r²SCAN+rVV10", "program": "dft", "energy_above_hull_meV_per_atom": 25, "magnetic_order": "none"}, "notes_on_the_results": {"notes": ["The bands have a gap of 1.29 eV, against a gap of 1.51 eV without spin–orbit coupling.", "Within 0.3 eV of their bottom, the conduction bands have minima at Γ (one valley).", "The undoped values hang on the gap, and the coefficient above all on the assumption that electrons and holes have the same relaxation time. At 900 K they hold only for a perfect crystal, since a real one's defects can outnumber so few carriers. At 300 and 600 K the gap is too wide for the sums to give them.", "A null Seebeck coefficient at one doping is where the Fermi level would lie over 0.5 eV beyond the gap, which wasn't calculated.", "The highest power factor is sought among the dopings of 10¹⁷ to 10²¹ per cm³ that give the coefficient the carriers' own sign, and leave the Fermi level within 0.5 eV of the gap. At 600 and 900 K it is still rising at one of those limits. At 600 and 900 K its coefficient is under 100 μV/K in size, so the carriers' own conduction of heat would leave a poor thermoelectric.", "The remaining notes are on the crystal's structure and ground state.", "Another structure of this formula, one from Alexandria in space group I-42d, lies 11 meV per atom below the crystal."], "on_the_method": {"known_error": "In our only tests with gaps over 1 eV in r²SCAN, on three oxides and TiCoSb, whose gaps reach 2.2 eV, it fell short of all 14 measured coefficients, typically by a third."}}, "run_times": {"this_property": ["r²SCAN single point, 2 runs (4 atoms): 8 s (96 k-points) and 14 s (392 k-points) on 4 vCPUs (Intel Xeon).", "r²SCAN single point with band energies, 2 runs (4 atoms, 96 k-points): 7 s (bands at 3 k-points) and 19 s (bands at 78 k-points) on 4 vCPUs (Intel Xeon).", "r²SCAN+SOC single point with band energies, 4 runs (4 atoms, 96 k-points): from 11 s (bands at 16 k-points) to 25 s (bands at 83 k-points) on 4 vCPUs (AMD EPYC), summing to 71 s.", "BoltzTraP2, band interpolation and Boltzmann transport (4 atoms, 8 bands, 161 irreducible k-points): 13 s on 4 vCPUs (AMD EPYC).", "BoltzTraP2, band interpolation and search for valleys (4 atoms, 8 bands, 161 irreducible k-points): 13 s on 4 vCPUs (AMD EPYC).", "Together these used 9.7 vCPU-minutes."]}}